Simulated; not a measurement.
{"material": "amorphous SiO₂/largely crystalline HfO₂ with an oxide layer of Ba, at 3.6×10¹⁴ cations/cm²", "family": "thinner and thicker dipole layers between amorphous silica and largely crystalline hafnia", "design": {"dopant": "Ba", "codopant": null, "share": 50, "cations": 4}, "added_cations_1e14_per_cm2": {"Ba": 3.63}, "method": "Learned potentials made this structure. NEP89 quenched the two films, and PET-MAD relaxed them, and then, with every mass set to 25 u, melted the middle of the stack at 5000 K, held it at 3200 K for 4.5 ps, cooled it to 1400 K in 9 ps and then to 100 K, and relaxed it. r²SCAN at 500 eV (PAW, Γ point, dipole correction) then relaxed it for up to 12 steps, towards 0.12 eV/Å. Atoms tagged 0 stayed where the potentials put them, and those tagged 2 moved as one body. The undoped stacks' and crystalline oxides' values were calculated beforehand in the DFT code, with the same PAW files. A threshold shift is the vacuum step of a blank, which is the same stack with a layer of HfO₂, less this stack's. The blank's layer has as many cations as this one. What HSE06 adds to the blank is taken from a blank with eight. No cell was tested for whether bonds still join the silica to the hafnia.", "check_against_measurements": "At this dose the method failed its check. With La, Al and Y, mean shifts from the blank were 0.165 V off, where predicting no shift gives 0.166, though the three came out in the measured order. From the stack with no layer, which wasn't the check's zero, they were 0.05 V off. The measured values were interpolated or scaled from other doses, and the other elements and quantities are unchecked at this one. No measured shift was compared for Ba.", "limits": "There is no silicon channel, gate metal or fixed charge, and the layer was put at the interface by hand. The potentials have no explicit long-range electrostatics. PET-MAD's energies favour large dipoles more than r²SCAN's do, so it probably exaggerates differences between layers. The slab's free faces can set its gap. The melt's height is fixed by an assumed volume for each oxide, which the added thickness mostly repeats.", "note": "This is one small glass. Its step scatters from glass to glass by 0.6 to 1.2 V, depending on the layer, so only the mean of many is a prediction. A state's shares are as the DFT code divides it among the atoms, and another division would give other shares.", "zero_of_the_shifts": "The blank only adds HfO₂ to HfO₂, which should shift nothing, yet its vacuum step lies 0.21 ± 0.05 V from that of the stack with no layer, for an unknown cause. So the zero of these shifts is unsure by about that much, and those from the blank were mostly more negative than the measured ones.", "threshold_shift_of_all_cells_V": {"mean": -0.871, "standard_error": 0.087, "cells": 127, "mean_from_the_stack_with_no_layer": -0.658}, "r2SCAN": {"vacuum_step_hafnia_less_silica_eV": -0.453, "slab_gap_eV": 3.685, "highest_filled_state_shares": {"O": 0.93, "Si": 0.01, "Hf": 0.05, "Ba": 0.02}, "lowest_empty_state_shares": {"O": 0.48, "Si": 0.03, "Hf": 0.26, "Ba": 0.23}, "threshold_shift_V": -1.794, "largest_force_left_eV_per_angstrom": 0.109, "dopants": {"Ba": {"effective_coordination_number": 4.87, "oxygen_bond_angstrom": 2.695, "share_of_its_oxygens_on_Si": 0.68, "share_of_its_oxygens_on_Hf": 0.47}}, "Si_O_Si_bridges": 44, "oxygens_on_one_Si": 8, "O_O_bonds": 0}, "structure_from_the_learned_potentials": {"cell_angstrom": [10.5, 10.5, 28.0], "elements": "O O O O Si Si O Si Si Si Si O O Si O O O O Si O O O Si O O O Si Si O Si Si Si Si O O O O Si O O O Si O Si O O O O Si O O O O O O Si Si O Si O O O O O Si O O O O Si O O Hf O O O O O O O O O O O O O O Hf O Hf O Hf O O Hf O O O O O Hf Hf O Hf O O O O O Hf O Hf Hf Hf O Hf O Hf O Hf O O O O O O Hf Hf Hf O Hf O O O Hf Hf Hf O O O O Hf Hf O Ba Ba O Ba O Ba O O", "tags": "11100110101111110100100100100100010101110111101110000011010011101010010111211112112221122211221212112121222222211222121212121112221211212112111211111111", "positions_angstrom": [[1.557, 5.552, 10.922], [9.8, 8.554, 11.976], [4.51, 1.406, 14.655], [1.158, 9.436, 7.185], [10.282, 9.322, 7.992], [6.966, 5.586, 12.378], [2.145, 1.973, 12.657], [3.871, 9.848, 6.5], [1.308, 2.674, 13.871], [7.702, 5.45, 6.451], [4.02, 0.175, 9.39], [3.879, 6.951, 10.496], [10.229, 4.482, 9.339], [9.444, 7.365, 13.058], [1.751, 8.276, 11.192], [6.108, 5.905, 13.675], [6.388, 6.367, 6.252], [0.589, 0.324, 11.495], [8.786, 3.986, 8.844], [4.925, 8.612, 6.33], [1.5, 2.842, 10.296], [4.45, 1.598, 8.821], [5.206, 7.167, 7.013], [7.186, 3.906, 12.439], [5.641, 7.363, 8.578], [8.546, 9.056, 5.412], [2.496, 6.836, 11.302], [4.771, 2.083, 7.308], [7.656, 3.997, 5.717], [1.285, 4.404, 9.79], [1.164, 9.407, 5.574], [3.706, 4.853, 7.908], [9.131, 0.048, 5.815], [4.823, 4.928, 9.101], [3.899, 6.18, 6.972], [7.822, 3.472, 10.032], [9.299, 10.493, 7.444], [7.09, 2.748, 11.27], [2.664, 9.942, 15.481], [2.862, 6.556, 12.876], [9.624, 7.906, 7.531], [0.445, 9.246, 11.07], [2.084, 2.182, 15.257], [6.085, 0.514, 11.47], [5.334, 10.193, 10.23], [0.422, 7.996, 5.166], [2.832, 0.501, 10.441], [6.326, 6.06, 10.945], [5.229, 6.351, 9.802], [3.931, 3.467, 7.076], [6.352, 2.299, 7.176], [4.395, 0.877, 6.265], [0.125, 0.099, 5.108], [2.744, 9.601, 5.315], [7.686, 1.202, 11.411], [1.757, 1.454, 11.176], [9.46, 7.758, 5.895], [0.296, 6.474, 13.429], [7.792, 2.586, 6.522], [8.871, 6.288, 5.675], [5.552, 2.131, 11.356], [6.108, 10.086, 12.729], [8.497, 6.178, 12.401], [8.246, 1.367, 5.532], [3.27, 0.939, 15.485], [8.867, 2.793, 7.733], [1.689, 4.276, 13.713], [2.251, 5.004, 8.607], [7.91, 5.144, 8.057], [1.742, 5.909, 13.885], [3.472, 9.816, 8.088], [10.461, 9.311, 9.556], [1.774, 2.615, 17.553], [5.841, 7.619, 17.158], [1.407, 9.536, 22.889], [3.385, 1.215, 17.126], [6.85, 9.615, 15.531], [8.362, 4.309, 17.21], [5.98, 0.891, 17.351], [6.65, 6.038, 22.892], [3.082, 9.65, 19.088], [0.585, 4.276, 17.04], [1.722, 7.786, 21.072], [9.465, 9.541, 22.839], [9.461, 6.045, 22.847], [8.33, 7.678, 17.343], [0.341, 2.584, 18.989], [5.502, 0.788, 22.46], [4.252, 4.296, 20.879], [8.094, 6.042, 21.37], [5.623, 5.991, 19.088], [4.501, 7.771, 18.743], [4.252, 0.789, 20.874], [6.978, 4.29, 21.076], [7.054, 6.046, 17.699], [6.976, 0.79, 21.076], [3.085, 5.994, 19.168], [4.208, 6.048, 22.837], [8.343, 5.968, 19.26], [0.39, 9.496, 18.962], [5.506, 4.29, 22.464], [4.55, 0.802, 18.787], [6.976, 7.79, 21.079], [4.446, 4.284, 18.757], [1.725, 0.788, 21.072], [9.504, 0.79, 20.886], [9.464, 2.54, 22.841], [6.651, 9.54, 22.892], [1.722, 4.292, 21.066], [2.84, 9.538, 21.356], [4.209, 9.541, 22.829], [9.793, 0.738, 18.736], [1.824, 9.422, 17.426], [0.259, 0.788, 22.467], [9.503, 4.292, 20.887], [5.502, 7.789, 22.465], [0.816, 0.78, 17.274], [0.26, 4.289, 22.468], [0.37, 6.022, 18.9], [0.257, 7.787, 22.47], [0.64, 7.796, 17.134], [1.406, 6.035, 22.89], [8.395, 9.571, 19.186], [1.407, 2.542, 22.883], [5.592, 9.499, 18.904], [3.056, 2.574, 19.211], [7.088, 2.518, 17.724], [2.842, 6.04, 21.359], [8.092, 9.54, 21.368], [4.209, 2.541, 22.828], [9.76, 4.315, 18.745], [6.65, 2.54, 22.888], [5.62, 2.602, 19.127], [3.147, 4.268, 17.192], [8.094, 2.54, 21.367], [9.757, 7.802, 18.742], [2.841, 2.541, 21.354], [5.892, 4.252, 17.119], [8.348, 2.577, 19.257], [9.504, 7.787, 20.886], [3.149, 7.764, 17.289], [1.865, 6.066, 17.421], [7.083, 9.51, 17.407], [4.251, 7.788, 20.876], [9.247, 4.605, 14.825], [4.545, 3.966, 14.719], [8.47, 0.918, 17.212], [8.511, 0.036, 14.02], [8.827, 7.999, 14.332], [4.998, 8.484, 14.43], [10.247, 2.467, 13.951], [2.194, 6.167, 15.366]]}, "structure_after_r2SCAN": {"cell_angstrom": [10.5, 10.5, 28.0], "elements": "O O O O Si Si O Si Si Si Si O O Si O O O O Si O O O Si O O O Si Si O Si Si Si Si O O O O Si O O O Si O Si O O O O Si O O O O O O Si Si O Si O O O O O Si O O O O Si O O Hf O O O O O O O O O O O O O O Hf O Hf O Hf O O Hf O O O O O Hf Hf O Hf O O O O O Hf O Hf Hf Hf O Hf O Hf O Hf O O O O O O Hf Hf Hf O Hf O O O Hf Hf Hf O O O O Hf Hf O Ba Ba O Ba O Ba O O", "tags": "11100110101111110100100100100100010101110111101110000011010011101010010111211112112221122211221212112121222222211222121212121112221211212112111211111111", "positions_angstrom": [[1.53, 5.595, 10.912], [9.77, 8.649, 11.998], [4.564, 1.754, 14.746], [1.158, 9.436, 7.185], [10.282, 9.322, 7.992], [6.952, 5.645, 12.377], [2.116, 2.075, 12.683], [3.871, 9.848, 6.5], [1.302, 2.829, 13.888], [7.702, 5.45, 6.451], [4.01, 0.186, 9.404], [3.839, 6.975, 10.466], [10.229, 4.491, 9.324], [9.358, 7.454, 13.056], [1.712, 8.321, 11.14], [6.115, 6.002, 13.675], [6.388, 6.367, 6.252], [0.598, 0.377, 11.498], [8.786, 3.986, 8.844], [4.925, 8.612, 6.33], [1.503, 2.882, 10.302], [4.45, 1.598, 8.821], [5.206, 7.167, 7.013], [7.172, 3.97, 12.424], [5.641, 7.363, 8.578], [8.546, 9.056, 5.412], [2.461, 6.887, 11.287], [4.771, 2.083, 7.308], [7.656, 3.997, 5.717], [1.278, 4.435, 9.792], [1.164, 9.407, 5.574], [3.706, 4.853, 7.908], [9.131, 0.048, 5.815], [4.816, 4.94, 9.103], [3.899, 6.18, 6.972], [7.829, 3.482, 10.033], [9.299, 10.493, 7.444], [7.069, 2.798, 11.276], [2.73, 10.267, 15.578], [2.814, 6.665, 12.868], [9.624, 7.906, 7.531], [0.417, 9.305, 11.07], [2.104, 2.453, 15.285], [6.047, 0.583, 11.492], [5.321, 10.221, 10.258], [0.422, 7.996, 5.166], [2.835, 0.554, 10.461], [6.291, 6.1, 10.948], [5.2, 6.368, 9.804], [3.931, 3.467, 7.076], [6.352, 2.299, 7.176], [4.395, 0.877, 6.265], [0.125, 0.099, 5.108], [2.744, 9.601, 5.315], [7.655, 1.25, 11.443], [1.764, 1.514, 11.205], [9.46, 7.758, 5.895], [0.237, 6.633, 13.475], [7.792, 2.586, 6.522], [8.871, 6.288, 5.675], [5.529, 2.194, 11.32], [6.042, 10.194, 12.776], [8.484, 6.24, 12.357], [8.246, 1.367, 5.532], [3.323, 1.268, 15.565], [8.867, 2.793, 7.733], [1.621, 4.444, 13.722], [2.251, 5.004, 8.607], [7.91, 5.144, 8.057], [1.691, 6.072, 13.906], [3.472, 9.816, 8.088], [10.421, 9.362, 9.557], [1.756, 2.959, 17.624], [5.816, 7.975, 17.213], [1.364, 9.904, 22.955], [3.406, 1.602, 17.192], [6.873, 9.966, 15.608], [8.334, 4.672, 17.273], [5.989, 1.224, 17.463], [6.606, 6.406, 22.958], [3.053, 9.994, 19.133], [0.547, 4.608, 17.096], [1.678, 8.154, 21.138], [9.422, 9.909, 22.905], [9.418, 6.413, 22.912], [8.311, 8.036, 17.412], [0.323, 2.943, 19.058], [5.459, 1.156, 22.526], [4.209, 4.663, 20.945], [8.051, 6.41, 21.436], [5.596, 6.352, 19.148], [4.46, 8.114, 18.804], [4.209, 1.156, 20.94], [6.934, 4.658, 21.142], [7.033, 6.397, 17.763], [6.933, 1.158, 21.142], [3.049, 6.358, 19.224], [4.165, 6.416, 22.903], [8.316, 6.33, 19.32], [0.366, 9.843, 19.015], [5.463, 4.658, 22.53], [4.534, 1.154, 18.865], [6.933, 8.158, 21.144], [4.418, 4.639, 18.831], [1.682, 1.156, 21.138], [9.461, 1.158, 20.952], [9.42, 2.908, 22.907], [6.608, 9.908, 22.958], [1.679, 4.66, 21.132], [2.797, 9.906, 21.422], [4.166, 9.909, 22.895], [9.779, 1.103, 18.798], [1.808, 9.756, 17.486], [0.216, 1.156, 22.533], [9.46, 4.66, 20.953], [5.458, 8.157, 22.53], [0.823, 1.125, 17.348], [0.217, 4.657, 22.533], [0.349, 6.376, 18.95], [0.214, 8.155, 22.536], [0.613, 8.145, 17.175], [1.363, 6.403, 22.956], [8.368, 9.952, 19.235], [1.363, 2.91, 22.949], [5.555, 9.831, 18.983], [3.026, 2.93, 19.279], [7.064, 2.88, 17.804], [2.799, 6.408, 21.424], [8.049, 9.908, 21.434], [4.166, 2.908, 22.894], [9.732, 4.668, 18.815], [6.607, 2.907, 22.954], [5.591, 2.962, 19.195], [3.114, 4.621, 17.266], [8.051, 2.907, 21.432], [9.735, 8.156, 18.806], [2.798, 2.909, 21.42], [5.86, 4.61, 17.194], [8.322, 2.954, 19.328], [9.461, 8.155, 20.952], [3.126, 8.084, 17.318], [1.828, 6.407, 17.47], [7.05, 9.851, 17.496], [4.208, 8.156, 20.942], [9.261, 4.728, 14.904], [4.476, 4.298, 14.864], [8.484, 1.339, 17.272], [8.52, 0.157, 13.99], [8.641, 8.06, 14.295], [5.052, 8.678, 14.587], [10.247, 2.577, 13.993], [2.152, 6.387, 15.377]]}, "run_times": ["melt and quench of 2 cells with the learned potential PET-MAD, 64 runs (152 atoms): 2,449 to 5,325 s each on 4 vCPUs (AMD EPYC, Intel Xeon).", "r²SCAN relaxation, 127 runs (152 atoms): 85 to 1,193 s each on 16 vCPUs (AMD EPYC, Intel Xeon).", "HSE06 single point, 4 runs (152 atoms): 328 to 542 s each on 16 vCPUs (AMD EPYC)."]}